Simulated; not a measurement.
{"formula": "PdAu2Sn4", "space_group": "R-3m", "property": "electric field gradients and quadrupole couplings", "method": {"name": "r²SCAN", "program": "our DFT code", "known_error": "These runs use's own PAW data, which differ from the ground state's."}, "notes": ["The gradients are for atoms at rest. Vzz is the tensor's principal value of largest size. A coupling is the size of eQVzz/h, for the isotope's tabulated quadrupole moment Q (Stone, IAEA, INDC(NDS)-0833, 2021). A site's number counts its element's sites in the structure's order.", "Spin–orbit coupling is left out, which can move the gradients at and beside Au and Sn. In our tests it moved some heavy elements' by next to nothing, and Bi's in Bi₂Se₃ by over half."], "caution": "Some of these results are doubtful; see the notes after them.", "values": {"sites": {"Pd": {"Vzz_1e21_V_per_m2": -5.02, "asymmetry": 0.03, "isotope": "105Pd", "quadrupole_coupling_size_MHz": 80.1, "highest_NQR_line_MHz": 24.0}, "Au": {"Vzz_1e21_V_per_m2": -7.73, "asymmetry": 0.02, "Vzz_axis": "along c (along its bonds to Pd and Sn)", "isotope": "197Au", "quadrupole_coupling_size_MHz": 102, "highest_NQR_line_MHz": 51.1}, "Sn1": {"Vzz_1e21_V_per_m2": 7.33, "asymmetry": 0.03}, "Sn2": {"Vzz_1e21_V_per_m2": 9.55, "asymmetry": 0.01}}}, "structure": {"cell": {"a": 4.436, "c": 28.334}, "sites": [["Pd", "3a", 0, 0, 0], ["Au", "6c", 0, 0, 0.0974], ["Sn", "6c", 0, 0, 0.2008], ["Sn", "6c", 0, 0, 0.3743]], "relaxed_in": "r²SCAN", "starting_structure": "a calculated one from the Alexandria database"}, "ground_state": {"method": "r²SCAN", "program": "our DFT code", "energy_above_hull_meV_per_atom": 45, "magnetic_order": "none"}, "notes_on_the_results": {"notes": ["By Löwdin's projections in our DFT code, Au's d orbitals hold 9.59 electrons, and dxy + dx²−y² − (dxz + dyz)/2 − dz² is +0.01, with z along the axis of Vzz. These counts move charge from anions to cations, so they compare only between sites with like neighbours, and to about 0.03 electron. A positive imbalance makes Vzz more positive, but uneven p orbitals, which aren't counted, often outweigh it.", "The gradient at Pd is what is left of large parts that cancel. In our repeats of gradients over 0.3 × 10²¹ V/m² that passed our other checks, our DFT code's and VASP's sizes differed by over a quarter at 3 of 36 sites of Pd.", "The gradient at Au is less sure than the known error says. Those of linear gold(I) were 11 to 38% too small, and those of square-planar gold(III) up to 1.9 mm/s off, most of all where the measured one is near zero.", "At Pd, Sn1 and Sn2, a coarser mesh of k-points may change the gradient by up to a quarter, or by 0.04 × 10²¹ V/m² where it is small.", "The remaining notes are on the crystal's structure and ground state.", "The crystal's relaxation began in space group C2/m with 7 atoms in the primitive cell, and ended within 0.03 Å of the higher symmetry of space group R-3m.", "The crystal lies 45 meV per atom above another structure of this formula, one from Alexandria in space group C2/m."]}, "run_times": {"this_property": ["Our DFT code, r²SCAN single point with electric field gradients (7 atoms, 2,592 k-points): 62 s on 16 vCPUs (Intel Xeon).", "Our DFT code, r²SCAN single point with electric field gradients on a coarser k-mesh as a check (7 atoms, 1,176 k-points): 37 s on 4 vCPUs (AMD EPYC).", "Our DFT code, r²SCAN single point (7 atoms, 605 k-points): 12 s on 16 vCPUs (Intel Xeon).", "Together these used 22 vCPU-minutes."]}}